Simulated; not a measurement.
{"formula": "Lu2MgS4", "space_group": "Fd-3m", "property": "quasiparticle band gap", "method": {"name": "G₀W₀ from r²SCAN, without phonons or spin–orbit coupling, but for the values that name the coupling", "program": "dft", "known_error": "In our tests on 44 semiconductors without heavy atoms, none an oxide, G₀W₀ from r²SCAN missed the measured band gap by 0.15 eV on average, and was more often too wide."}, "notes": ["For the gap with spin–orbit coupling, each band edge is moved as the coupling moves it in r²SCAN.", "Excitons absorb light below this gap: by some tens of meV in a covalent semiconductor, by up to several tenths of an eV in an oxide, and by 1 to 4 eV where molecular ions or separate groups, such as NO₂⁻ or VO₄³⁻, hold them.", "The DFT code gives the quasiparticle levels, and our own scripts extrapolate them in plane waves and k-points and interpolate them onto a denser mesh of k-points."], "caution": "The crystal's structure or ground state is in some doubt; see the notes after the results.", "values": {"band_gap_eV": 3.69, "gap_type": "direct", "valence_top_at": "Γ", "conduction_bottom_at": "Γ", "least_direct_gap_eV": 3.69, "numerical_error_eV": 0.07, "quasiparticle_weight_at_valence_top": 0.78, "quasiparticle_weight_at_conduction_bottom": 0.81, "gap_between_the_same_states_in_r²SCAN_eV": 2.33, "gap_between_the_same_states_with_bare_exchange_eV": 9.4, "band_gap_with_spin_orbit_eV": 3.65, "least_direct_gap_with_spin_orbit_eV": 3.65}, "structure": {"origin_choice": 2, "cell": {"a": 10.95}, "sites": [["Lu", "16c", 0, 0, 0], ["Mg", "8b", 0.375, 0.375, 0.375], ["S", "32e", 0.2443, 0.2443, 0.2443]], "relaxed_in": "r²SCAN", "starting_structure": "a measured one from the Crystallography Open Database"}, "ground_state": {"method": "r²SCAN", "program": "dft", "energy_above_hull_meV_per_atom": 0, "band_gap_eV": 2.33, "magnetic_order": "none"}, "notes_on_the_results": {"notes": ["On 16 k-points, with the screening and the empty bands cut off at 100 eV, G₀W₀'s gap is an unconverged 3.47 eV. Extrapolating the mesh, from 8 and 16 points, changes that by +0.05 eV. Extrapolating the basis, by runs with harder PAW files and cutoffs of up to 260 eV on a coarser mesh, and by a remainder that is fitted to higher cutoffs in small cells, changes it by +0.17 eV. The numerical error is about ±0.07 eV, mostly from the basis.", "The remaining notes are on the crystal's structure and ground state.", "Learned potentials relaxed some other structures of this formula and put them higher, and DFT didn't calculate them, so one may still be lower."]}, "run_times": {"this_property": ["G₀W₀@r²SCAN quasiparticle energies with their ground state, 5 runs (14 atoms): from 18 s (1 k-point, 829 bands, 100 eV screening cutoff) to 69 s (16 k-points, 829 bands, 100 eV screening cutoff) on 4 vCPUs (Intel Xeon), summing to 3.5 min.", "G₀W₀@r²SCAN quasiparticle energies with their ground state (14 atoms, 1 k-point, 3,208 bands, 260 eV screening cutoff): 20 s on 16 vCPUs (AMD EPYC).", "r²SCAN single point with band energies (14 atoms, 3×3×3 k-mesh, bands at 1 k-point): 6 s on 4 vCPUs (Intel Xeon).", "r²SCAN+SOC single point with band energies (14 atoms, 3×3×3 k-mesh, with a search for the band edges over many further k-points): 7 s on 16 vCPUs (AMD EPYC).", "Together these used 22 vCPU-minutes."]}}